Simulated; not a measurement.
{"formula": "SrNiCu2", "space_group": "R-3m", "property": "optical response and colour of a metal", "method": {"name": "r²SCAN", "program": "dft", "known_error": "In our tests on 21 metals, its reflectance near 633 nm missed the measured one by 4 percentage points in the median, but by 19 to 28 in copper, TiN and AuAl₂, and in an earlier test by 38 in VN."}, "notes": ["The spectrum is that of independent particles, without local fields or spin–orbit coupling. The free electrons' damping isn't calculated, but taken as 0.1 eV. The transitions between bands are smeared by 0.1 eV, and their lifetimes, which would smooth peaks and dips, are left out.", "A reflectance is a flat surface's at normal incidence, and the colour is that of its mirror reflection in daylight. They and ε are means over polarisations. The film is free-standing and has that mean ε, and the sunlight is AM1.5G. The sphere is far smaller than the wavelength, and a value for a range is a mean over photon energy.", "r²SCAN puts the filled d bands of Cu too high, so any transitions from them begin too low, in a true metal by some tenths of an eV.", "The lowest plasmon is taken as the first energy at which ε₁ rises through zero with an ε₂ under 2, or under 5 if that zero is sharp. The strongest peak of energy loss can lie far higher."], "caution": "The crystal's structure or ground state is in some doubt; see the notes after the results.", "values": {"unscreened_plasma_energy_of_free_electrons_eV": 4.83, "least_unscreened_plasma_energy_over_polarisations_eV": 3.03, "polarisation_of_plasmon_and_onset": "across c", "lowest_plasmon_eV": 6.77, "interband_onset_eV": null, "reflectance_percent": {"450 nm": 53, "550 nm": 54, "633 nm": 53, "650 nm": 52}, "permittivity_at_633_nm": {"ε1": -4.0, "ε2": 14}, "interband_ε2": {"0.5 eV": 32, "0.75 eV": 15, "1 eV": 18, "1.25 eV": 16, "1.5 eV": 14, "2 eV": 13, "3 eV": 6.7, "5 eV": 3.4}, "plasmonic_quality_−ε1/ε2_at_633_nm": 0.29, "colour_CIELAB": {"L*": 78, "a*": -1, "b*": 1, "C*": 1}, "sunlight_absorbed_by_an_opaque_piece_percent": 42, "daylight_through_a_10_nm_film_percent": 34, "width_of_hyperbolic_range_eV": 0.0, "absorption_of_a_small_sphere_in_water_um2_per_um3": {"400 to 700 nm": 20, "700 to 1350 nm": 7.1}, "mean_interband_ε2_from_800_to_2500_nm": 17}, "structure": {"cell": {"a": 4.117, "c": 15.572}, "sites": [["Sr", "3a", 0, 0, 0], ["Ni", "3b", 0, 0, 0.5], ["Cu", "6c", 0, 0, 0.1886]], "relaxed_in": "r²SCAN", "starting_structure": "a calculated one from the Alexandria database"}, "ground_state": {"method": "r²SCAN", "program": "dft", "energy_above_hull_meV_per_atom": 19, "magnetic_order": "none"}, "notes_on_the_results": {"notes": ["The free electrons' plasma energy is 4.83 eV (5.5 across c and 3.0 along c). The plasmon is given for light polarised across c, where the crystal conducts best. With the transitions between bands, the lowest plasmon lies at 6.77 eV, where that polarisation's ε₁ rises through zero and ε₂, with the free electrons' part, is 1.3. By axis, the lowest plasmons are: 6.77 eV across c and none under 8 eV (a zero at 0.76 eV is too damped) along c.", "For light polarised across c, the ε₂ of the transitions between bands is already over 1 at 0.3 eV, the lowest energy that is looked at, so no onset is given. A clear window, in which it stays under 1 just above the plasmon, is looked for only where the plasmon lies under 5 eV.", "At 633 nm, by axis, ε is −8.5 + 17i across c and 5.0 + 8.1i along c. Depending on the polarisation, it reflects 63% across c and 32% along c, a contrast of 30 points by the unrounded values.", "The absorption of a small sphere of it in water has no strong, clear peak between 0.5 and 5 eV, but rises to 140 μm² per μm³ by 5 eV. The sphere's plasmon needs ε₁ near −3.5 and a small ε₂.", "From 0.77 eV to 4.59 eV, ε₁ is negative for one polarisation and positive for another, and that is the widest of several such stretches. But to count as hyperbolic it has to be larger in size than ε₂ in both, and no such range is 0.05 eV wide. Within that stretch it comes nearest at 2.88 eV, where ε is −7.2 + 7.2i across c and 4.6 + 6.8i along c.", "The remaining notes are on the crystal's structure and ground state.", "Another structure of this formula, one from Alexandria in space group R3m, lies 6 meV per atom below the crystal."]}, "run_times": {"this_property": ["r²SCAN single point with independent-particle optics (4 atoms, 864 k-points, 67 bands, k·p interpolation between the k-points): 42 s on 4 vCPUs (AMD EPYC)."]}}